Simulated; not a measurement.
{"formula": "Cu2PdGeS4", "space_group": "I-42m", "property": "orbital make-up of the electronic states", "method": {"name": "r²SCAN, with Löwdin's projections of the states", "program": "our DFT code", "known_error": "In our tests on 61 crystals, our DFT code and VASP agreed within 0.05 eV on a centre and 1 point on a share nine times in ten, but another choice of orbitals often changes a share by 10 to 60% of itself, and typically moves a centre by 0.1 eV, or by 0.3 for an early metal's d and 0.7 for a metal's p."}, "notes": ["Our DFT code projects the states on free atoms' orbitals, made orthogonal by Löwdin's method, and our own script averages over energy, so counts and shares are approximate.", "A shell's centre is the mean energy of the middle 80% of its filled states, over all its element's atoms, and its marks are the means around their 10% and 90% points. Its count includes its share of the bonds, so a formally empty shell has one too.", "Energies are from the Fermi level, and states are counted down to −12 eV, or −17 for Ge 4s, Ge 4p and S 3p. A shell may have gaps between its marks, so its centre is a mean and needn't be a level. Weight in a distant band can pull a mark far out, and the centre too.", "Densities of states are of both spins, and are converged to about 5%, except beside narrow peaks and in dips. Those at the Fermi level are averaged over about 0.1 eV, so beside a steep edge they take in its tail.", "The rest of the states lies in shells that aren't named, such as most elements' outer s, or in no orbital, as between the atoms. Most metals' empty p shells aren't projected on, so their neighbours' counts and shares take in part of that weight."], "values": {"filled_shells": {"Cu 3d": {"electrons_per_atom": 9.6, "centre_eV": -2.4, "lower_mark_eV": -4.4, "upper_mark_eV": -1.1}, "Pd 4d": {"electrons_per_atom": 9.1, "centre_eV": -2.53, "lower_mark_eV": -5.0, "upper_mark_eV": -0.6}, "Ge 4s": {"electrons_per_atom": 1.3, "centre_eV": -10.7, "lower_mark_eV": -15.3, "upper_mark_eV": -5.0}, "Ge 4p": {"electrons_per_atom": 2.2, "centre_eV": null, "lower_mark_eV": null, "upper_mark_eV": -1.8}, "S 3p": {"electrons_per_atom": 4.7, "centre_eV": -4.26, "lower_mark_eV": -6.6, "upper_mark_eV": -0.9}}, "states_at_the_fermi_level_per_eV_per_atom": 0.54, "mean_states_per_eV_per_atom_in_ranges_from_the_fermi_level": {"−1.5 to 0 eV": 0.85, "−0.3 to 0 eV": 0.48, "0 to 0.3 eV": 0.66, "0 to 1.5 eV": 0.17}, "shares_at_the_fermi_level_percent": {"S 3p": 48, "Pd 4d": 28, "Cu 3d": 18, "Ge 4p": 1, "the rest": 5}, "states_at_the_fermi_level_per_eV_per_atom_of_its_element": {"Cu 3d": 0.38, "Pd 4d": 1.21, "Ge 4s": 0.019, "Ge 4p": 0.047, "S 3p": 0.51}}, "structure": {"cell": {"a": 5.467, "c": 9.937}, "sites": [["Cu", "4d", 0, 0.5, 0.25], ["Pd", "2a", 0, 0, 0], ["Ge", "2b", 0, 0, 0.5], ["S", "8i", 0.2388, 0.2388, 0.3725]], "relaxed_in": "r²SCAN", "starting_structure": "a calculated one from the Alexandria database"}, "ground_state": {"method": "r²SCAN", "program": "our DFT code", "energy_above_hull_meV_per_atom": 102, "magnetic_order": "none"}, "notes_on_the_results": {"notes": ["Part of Ge 4p lies far down, among the s bands, which pull its lower mark down to −14.1 eV, and can pull its centre too, which comes out at −7.15 eV, so neither is given as a value.", "Within 1.5 eV of the Fermi level the density of states, per eV and atom and averaged over about 0.1 eV, is highest (1.54) at −1.40 eV. It stays above half of that from −1.88 to −1.18 eV, which reaches beyond those 1.5 eV. Unaveraged, it is under 0.002, as in a gap or a very light band, from about +0.62 to +1.67 eV."]}, "run_times": {"this_property": ["Our DFT code, r²SCAN single point with density of states (8 atoms, 8×8×8 k-mesh, 14×14×14 k-mesh for the density of states): 36 s on 16 vCPUs (Intel Xeon)."]}}